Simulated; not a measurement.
{"formula": "LiPt2CdH", "space_group": "P4/mmm", "property": "optical response and colour of a metal", "method": {"name": "r²SCAN", "program": "dft", "known_error": "In our tests on 21 metals, its reflectance near 633 nm missed the measured one by 4 percentage points in the median, but by 19 to 28 in copper, TiN and AuAl₂, and in an earlier test by 38 in VN."}, "notes": ["The spectrum is that of independent particles, without local fields or spin–orbit coupling. The free electrons' damping isn't calculated, but taken as 0.1 eV. The transitions between bands are smeared by 0.1 eV, and their lifetimes, which would smooth peaks and dips, are left out.", "A reflectance is a flat surface's at normal incidence, and the colour is that of its mirror reflection in daylight. They and ε are means over polarisations. The film is free-standing and has that mean ε, and the sunlight is AM1.5G. The sphere is far smaller than the wavelength, and a value for a range is a mean over photon energy. The dip is the lowest clear local minimum from 390 to 750 nm, and its place is only rough.", "The lowest plasmon is taken as the first energy at which ε₁ rises through zero with an ε₂ under 2, or under 5 if that zero is sharp."], "values": {"unscreened_plasma_energy_of_free_electrons_eV": 6.84, "polarisation_of_plasmon_and_onset": "none, as they are those of the mean ε", "lowest_plasmon_eV": null, "interband_onset_eV": null, "reflectance_percent": {"450 nm": 49, "550 nm": 49, "633 nm": 48, "650 nm": 47}, "permittivity_at_633_nm": {"ε1": -0.15, "ε2": 14}, "dip_in_reflectance": {"wavelength_nm": 700, "reflectance_percent": 45}, "interband_ε2": {"0.5 eV": 23, "0.75 eV": 10, "1 eV": 6.6, "1.25 eV": 6.2, "1.5 eV": 6.9, "2 eV": 13, "3 eV": 9.8, "5 eV": 6.5}, "plasmonic_quality_−ε1/ε2_at_633_nm": 0.01, "colour_CIELAB": {"L*": 75, "a*": -2, "b*": 0, "C*": 2}, "sunlight_absorbed_by_an_opaque_piece_percent": 37, "daylight_through_a_10_nm_film_percent": 31, "width_of_hyperbolic_range_eV": 0.0, "absorption_of_a_small_sphere_in_water_um2_per_um3": {"400 to 700 nm": 21, "700 to 1350 nm": 9.0}, "mean_interband_ε2_from_800_to_2500_nm": 9.1}, "structure": {"cell": {"a": 3.977, "c": 4.048}, "sites": [["Li", "1a", 0, 0, 0], ["Pt", "2e", 0, 0.5, 0.5], ["Cd", "1c", 0.5, 0.5, 0], ["H", "1b", 0, 0, 0.5]], "relaxed_in": "r²SCAN", "starting_structure": "a calculated one from the Open Quantum Materials Database"}, "ground_state": {"method": "r²SCAN", "program": "dft", "energy_above_hull_meV_per_atom": 21, "magnetic_order": "none"}, "notes_on_the_results": {"notes": ["The mean ε₁ first rises through zero at 1.81 eV, but with an ε₂ of 12 that is too damped to count as a plasmon. The mean ε has no plasmon up to 24 eV.", "Up to 8 eV, the mean ε₂ of the transitions between bands has a local peak of 14 at 2.2 eV. It is already over 1 at 0.3 eV, the lowest energy that is looked at, so no onset is given.", "At 633 nm, by axis, ε is −0.46 + 15i across c and 0.46 + 12i along c. Depending on the polarisation, it reflects 49% across c and 45% along c, a contrast of 5 points by the unrounded values.", "Between 0.5 and 5 eV, a small sphere of it in water absorbs with its most prominent peak at 1.60 eV, where its cross-section for each volume is 20 μm² per μm³ and ε is −3.7 + 7.3i for the polarisation that absorbs most. By 5 eV that cross-section has risen further, to 72. The sphere's plasmon needs ε₁ near −3.5 and a small ε₂.", "From 5.46 eV to 7.14 eV, ε₁ is negative for one polarisation and positive for another, and that is the widest of several such stretches. But to count as hyperbolic it has to be larger in size than ε₂ in both, and no such range is 0.05 eV wide. Within that stretch it comes nearest at 6.48 eV, where ε is 0.95 + 5.1i across c and −0.67 + 3.3i along c."]}, "run_times": {"this_property": ["r²SCAN single point with independent-particle optics (5 atoms, 896 k-points, 448-point k-mesh for the optics, 63 bands, k·p interpolation between the k-points): 61 s on 4 vCPUs (Intel Xeon)."]}}